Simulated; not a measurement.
{"material": "amorphous Fe₇₂B₂₃Cu₅", "nominal_atomic_percent": {"B": 23.0, "Cu": 5.0, "Fe": 72.0}, "how_its_cells_were_made": "The learned potential PET-OMat-S 1.0 cooled 4 melts of about 100 atoms (starting temperature 2400 to 2600 K) at 66 to 71 K/ps, with its pressure corrected to DFT's, to 45% of their starting temperature, and then to 300 K in a few ps. VASP, in r²SCAN at one k-point, with collinear spin from a ferromagnetic start, then relaxed each glass's atoms and volume at 0 K. So fast a quench leaves more disorder than a real glass has, and the composition may really crystallise or unmix.", "cell": "Number 2 of 4. One cell's values scatter about the glass's.", "atoms_in_the_cell": {"B": 23, "Cu": 5, "Fe": 72}, "structure": {"method": "A learned potential's quench, relaxed in r²SCAN by VASP.", "cubic_cell_side_angstrom": 10.132, "positions_angstrom": {"B": [[6.18, 1.71, 7.09], [9.3, 4.57, 2.35], [1.76, 4.88, 5.13], [0.88, 1.95, 3.63], [1.9, 5.8, 3.66], [4.08, 7.39, 9.61], [3.73, 1.09, 1.58], [2.29, 1.12, 6.66], [1.27, 2.52, 9.67], [1.29, 8.33, 5.25], [8.55, 8.28, 6.87], [4.22, 6.48, 6.82], [3.84, 3.58, 8.42], [4.44, 2.48, 4.44], [9.24, 7.45, 0.87], [1.22, 5.43, 7.8], [7.52, 9.04, 8.04], [7.41, 2.4, 3.49], [6.11, 2.5, 0.5], [5.37, 6.39, 0.23], [6.7, 5.3, 0.7], [6.61, 9.43, 1.76], [1.29, 8.56, 8.83]], "Cu": [[0.29, 1.23, 6.68], [7.92, 8.01, 4.86], [7.59, 1.25, 8.8], [5.88, 9.33, 5.31], [8.34, 5.97, 6.45]], "Fe": [[9.62, 9.63, 8.19], [8.51, 7.37, 8.86], [4.17, 8.55, 6.87], [3.54, 9.37, 9.23], [6.3, 1.67, 5.06], [5.31, 5.64, 2.42], [2.22, 7.97, 0.56], [7.08, 7.28, 1.1], [0.24, 3.82, 0.71], [6.94, 5.46, 8.76], [5.76, 10.04, 7.9], [9.25, 2.5, 2.47], [7.89, 9.38, 0.04], [0.11, 6.36, 4.79], [7.64, 0.25, 3.75], [2.54, 9.66, 2.15], [2.53, 6.81, 5.53], [3.45, 8.88, 4.37], [4.67, 8.34, 1.31], [2.2, 4.5, 9.45], [5.8, 2.98, 8.63], [3.42, 2.29, 10.09], [2.61, 7.02, 8.2], [1.51, 0.61, 8.95], [0.16, 4.17, 6.28], [5.94, 8.1, 9.2], [6.98, 5.94, 4.34], [4.84, 6.81, 4.89], [3.99, 0.74, 5.55], [3.34, 5.98, 0.68], [5.12, 0.27, 3.03], [4.67, 3.06, 6.41], [4.96, 4.2, 0.36], [1.97, 2.83, 7.76], [7.7, 3.37, 6.95], [5.36, 0.52, 0.33], [0.02, 0.27, 2.78], [3.65, 4.52, 4.23], [7.88, 0.4, 6.47], [7.23, 4.0, 2.15], [0.61, 6.53, 9.59], [1.93, 9.27, 6.95], [2.94, 1.94, 3.25], [9.54, 1.28, 0.27], [9.39, 4.96, 8.41], [3.91, 1.3, 7.94], [9.72, 9.35, 5.33], [8.78, 6.48, 2.87], [7.37, 1.28, 1.55], [6.06, 8.05, 3.24], [8.73, 5.53, 0.59], [8.56, 4.17, 4.41], [2.97, 4.8, 6.82], [1.5, 1.69, 1.45], [6.4, 7.44, 6.94], [8.59, 8.78, 2.35], [9.7, 2.63, 8.42], [1.01, 8.09, 3.2], [2.84, 4.11, 1.98], [6.01, 3.89, 4.32], [3.3, 6.98, 2.84], [5.84, 5.11, 6.51], [4.57, 5.57, 8.55], [0.33, 7.36, 7.11], [0.83, 3.98, 3.49], [5.11, 2.64, 2.35], [1.58, 0.3, 4.71], [2.08, 2.75, 5.3], [0.9, 6.01, 1.83], [7.92, 3.37, 9.95], [0.24, 9.14, 0.51], [9.18, 1.86, 4.83]]}}, "density": {"method": "The volume that VASP's r²SCAN gave after the learned potential's quench.", "known_error": "Against 31 measured amorphous metals it was 3% high on average, and its root-mean-square error in a change was 9%.", "g_per_cm3": 7.32}}